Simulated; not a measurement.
{"formula": "Ba3Fe2WO9", "space_group": "P6_3mc", "property": "magnetic ground state among collinear orders", "method": {"name": "r²SCAN+U (U = 2.5 eV on Fe and 3 eV on W)", "program": "dft", "known_error": "On oxides and halides with a U in our tests, it told rightly whether a magnet has a net moment or is an antiferromagnet in 158 of 184, missed measured ordered moments by 0.3 μB on average, and gave an order to 10 of 11 that really have none. Its competing phases and elements may have used any of our builds. Put on one zero, their energies agreed within 0.13 meV per atom in nine of ten, but about one magnetic run in fifty ended in another state."}, "notes": ["The moments are spins alone, and a site's is that within a sphere whose radius is about 0.4 of its atom's shortest bond.", "A label such as Fe1 counts that element's sites, in the structure's order.", "The values with spin–orbit coupling rest on a further run, with no atom moved and the spins started along c. All the others leave it out.", "In our tests on oxides, the gap in r²SCAN with a U missed measured ones by 0.5 eV on average, and was about as often too wide as too narrow."], "caution": "Some of these results are doubtful; see the notes after them.", "values": {"magnetic_order": "antiferromagnetic", "kind_of_order_is_decided_in_this_method": true, "net_moment_μB_per_formula_unit": 0.0, "site_moments_μB": {"Fe1": [3.87, -3.87], "Fe2": [3.8, -3.8], "O2": [0.05, -0.05], "O3": [0.06, -0.06]}, "with_spin_orbit": {"sizes_of_spin_moments_μB": {"Fe": 3.83}}, "without_it_on_the_same_k_points": {"sizes_of_spin_moments_μB": {"Fe": 3.83}}, "list_of_orders": [{"order": "the ground state's order (spins opposed in all of the Fe1–Fe2 pairs at 3.88 Å, none at 6.12 Å and all of the Fe1–Fe1 pairs at 7.09 Å)", "energy_meV_per_magnetic_atom": -221}, {"order": "spins opposed in all of the Fe1–Fe2 pairs at 3.88 Å, all at 6.12 Å and none of the Fe1–Fe1 pairs at 7.09 Å", "energy_meV_per_magnetic_atom": -220}, {"order": "spins opposed in 2/3 of the Fe1–Fe2 pairs at 3.88 Å, 2/3 at 6.12 Å and none of the Fe1–Fe1 pairs at 7.09 Å", "energy_meV_per_magnetic_atom": -153}, {"order": "parallel spins", "energy_meV_per_magnetic_atom": 0}]}, "structure": {"cell": {"a": 5.778, "c": 14.167}, "sites": [["Ba", "2a", 0, 0, 0], ["Ba", "2b", "1/3", "2/3", 0.147], ["Ba", "2b", "1/3", "2/3", 0.8361], ["Fe", "2a", 0, 0, 0.2389], ["Fe", "2b", "1/3", "2/3", 0.6036], ["W", "2b", "1/3", "2/3", 0.4048], ["O", "6c", 0.1652, 0.8348, 0.6677], ["O", "6c", 0.1724, 0.8276, 0.3333], ["O", "6c", 0.484, 0.516, 0.4922]], "relaxed_in": "r²SCAN+U (U = 2.5 eV on Fe and 3 eV on W)", "starting_structure": "a calculated one from the Materials Project"}, "ground_state": {"method": "r²SCAN+U", "program": "dft", "energy_above_hull_meV_per_atom": 0}, "notes_on_the_results": {"notes": ["By their coarse meshes of k-points, the list's energies can be several meV off.", "Spins are opposed in all of the Fe1–Fe2 pairs at 3.85 Å. The spins form (001) layers 1.9 to 5.2 Å apart, two up and two down. The pairs that O bridges at over 140° are Fe–O–Fe at 3.85 Å (177°), all opposed.", "This is the lowest state found from 11 collinear starts. The list's distances and energies, per Fe, are from rougher runs with fewer k-points, on the structure relaxed from parallel spins. With the two compared states relaxed and with the full k-points, this state lies 227 meV per Fe below parallel spins. The list leaves out further states, from −153 up."]}}